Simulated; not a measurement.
{"fragment": "Co(CO)3", "formula": "CoC3O3", "face": "CoSi₂(111)", "about": "Part of a network of reactions for the thermal atomic layer deposition of CoSi2 on itself. The slab was cut from the crystal at rev-vdW-DF2's lattice (a = 5.349 Å), and is 10.7 Å thick, with its lowest 50% of atoms held and Si outermost. In rev-vdW-DF2 it had the lowest surface energy of 18 endings of 9 low-index faces that aren't polar, each in its smallest cell, at chemical potentials midway between those of the film's equilibria with its two neighbouring solids. In rev-vdW-DF2's tests of this slab with Cl, CO and an adatom, a finer k-mesh than the energies' moved an energy of adsorption by up to 0.02 eV (1.6%), a wider cell (where the site was the same) by 0.01 eV (1.2%), and more held layers by 0.09 eV (7.5%), where the percentages are of those energies' mean size.", "method": "Plane-wave PAW DFT. rev-vdW-DF2 made the structures and vibrations, from starts that learned potentials proposed, and r²SCAN+rVV10, optB88-vdW and RPBE are single points on those structures. optB88-vdW is close kin to rev-vdW-DF2, so their agreement shows little, and RPBE has no dispersion, so it binds large fragments too weakly. A star marks what is adsorbed. Each fragment is alone in its cell on a clean face, where a film that grows is crowded and rough. Energies are electronic, with no zero-point energy unless they say so. The slab is Co36Si72, with its lowest 54 atoms held, in a cell of 1.12 nm² by 27.5 Å, with a dipole correction. Its k-mesh is 2×2 shifted for structures and 3×3 shifted for energies, which are extrapolated from a Gaussian smearing of 0.2 eV. Each energy had a search for lower electronic states. rev-vdW-DF2's also tested for a magnet, and the other methods have spin only where it found one. Free molecules and solids were relaxed in rev-vdW-DF2 too, in cells and meshes of their own, and each method has one cutoff for them and the slab. Atoms count as bonded within 1.22 times the sum of their covalent radii plus 0.1 Å, and hollows of different stacking aren't told apart. Wavenumbers are with the slab held still, so by the reduced mass the stretch of a bond to one of its atoms is too low, by up to about half where that atom is much the lighter.", "search": "The learned potential PET-MAD relaxed 112 starts, which were made by docking it at random sites. It then tried 96 changes to the lowest. Another learned potential relaxed 144 more starts. DFT relaxed 5 of the proposed structures.", "known_errors": ["Against 9 binding energies of H, O and small molecules on Ru, Rh and Ir, derived from measurements, the mean absolute error was 0.33 eV (29% of the mean size) in rev-vdW-DF2, 0.49 (43%) in r²SCAN+rVV10, 0.33 (29%) in optB88-vdW and 0.29 (25%) in RPBE. In rev-vdW-DF2, all of them were too strong. RPBE's error is mostly that of NH₃ and two alkanes, which it binds too weakly or not at all. In rev-vdW-DF2, 7 differences between them of over 0.2 eV (0.61 on average) were 25% off, and 100% had the right sign. So rev-vdW-DF2 missed our pass mark (0.2 eV and 25%, with differences under 50% off and 85% right in sign). Trends between faces are barely tested. No measured case had a halogen, a precursor or a large ligand, or was on Mo or a compound.", "In all 26 whole reactions that were checked against tabulated enthalpies (of metal halides, carbonyls and RuO₄), all four methods put the way from the gaseous precursor to the film too far uphill, by a mean 1.6 to 1.9 eV a molecule (47% to 57% of the mean size). Their spread doesn't show this error, and how it's shared among the steps is unknown.", "A random 75 early fragments were searched again, about three times as hard and from another seed. In rev-vdW-DF2 that found a state over 0.1 eV lower (3% of a mean formation energy) in 6 of them, by at most 0.8 eV. The larger ones among them had had about 50 to 65 starts on PET-MAD, where later ones have 112."], "first_starts_that_became_something_else_on_PET-MAD": {"Co(CO)2* + CO*": 22}, "formation_energy_eV": {"reaction": "Co(solid) + 3 CH4(g) + 3 H2O(g) → Co(CO)3* + 9 H2(g)", "rev-vdW-DF2": 4.41, "r²SCAN+rVV10": 5.37, "optB88-vdW": 4.08, "RPBE": 5.31, "range": "1.29 eV, 27% of their mean size (1.29 eV without RPBE)", "signs": "agree"}, "in_rev-vdW-DF2": {"bonded": "Co to 1 Co and 3 Si", "bonds_to_the_slab_Å": {"Co1–Co(s)": [2.54], "Co1–Si(s)": [2.59, 2.59, 2.6]}, "own_bonds_Å": {"Co1–C2": 1.78, "C2–O3": 1.15, "Co1–C4": 1.78, "C4–O5": 1.15, "Co1–C6": 1.78, "C6–O7": 1.15}, "bader_charge_e": -0.23, "bader_charges_e": {"Co1": 0.36, "C2": 0.92, "O3": -1.11, "C4": 0.92, "O5": -1.11, "C6": 0.92, "O7": -1.11}, "work_function_eV": {"clean": 5.15, "with_it": 5.29}, "d_band_centre_of_the_bonded_atoms_when_clean_eV": -1.26, "largest_move_of_a_slab_atom_Å": 0.21, "wavenumbers_cm-1": "38 54 54 83 84 90 102 102 171 349 376 377 479 481 482 506 506 549 1989 1989 2028", "structure_Å": "Co1 0.00 0.00 1.65; C2 -1.39 0.79 2.45; O3 -2.23 1.27 3.07; C4 0.01 -1.59 2.45; O5 0.02 -2.57 3.07; C6 1.38 0.80 2.45; O7 2.22 1.29 3.07; Co(s) 0.01 0.00 -0.89; Si(s) -1.78 -1.03 0.08; Si(s) 1.79 -1.03 0.07; Si(s) 0.00 2.06 0.08"}, "doubts": ["Some of these results are doubtful; see the notes after them."], "notes_on_the_results": {"doubts": ["In DFT 3 of its 5 starts didn't stay whole, and the lowest of those became Co(CO)2* + CO*, so this minimum may be a high and short-lived one, whose energy is no guide to how strongly the face binds it."]}, "run_times": ["a search for a fragment's poses with the learned potential PET-MAD (115 atoms): 1,668 s on 16 vCPUs (AMD EPYC).", "relaxations with a learned potential, and not DFT (115 atoms): 42 s on one shared H100.", "rev-vdW-DF2 relaxation of a slab, 6 runs (108 to 115 atoms): 32 to 315 s each on 16 vCPUs (AMD EPYC).", "rev-vdW-DF2 single point on a slab, with a search for lower electronic states, 3 runs (108 to 115 atoms): 19 to 411 s each on 16 vCPUs (AMD EPYC).", "r²SCAN+rVV10 single point on a slab, with a search for lower electronic states, 2 runs (108 to 115 atoms): 115 to 220 s each on 16 vCPUs (AMD EPYC).", "optB88-vdW single point on a slab, with a search for lower electronic states, 2 runs (108 to 115 atoms): 45 to 86 s each on 16 vCPUs (AMD EPYC).", "RPBE single point on a slab, with a search for lower electronic states, 2 runs (108 to 115 atoms): 34 to 74 s each on 16 vCPUs (AMD EPYC).", "rev-vdW-DF2 force constants of an adsorbate by finite differences in the DFT code, 2 runs (115 atoms): 319 to 498 s each on 16 vCPUs (AMD EPYC)."]}